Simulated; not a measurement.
{"formula": "Nb2C", "space_group": "Pnma", "property": "relaxed structure and ground state", "method": {"name": "r²SCANh", "program": "dft", "in_general": "The crystal is relaxed with density functional theory in a plane-wave PAW code, using r²SCANh, a hybrid of r²SCAN with a tenth of exact exchange, with spin. DFT starts from a learned potential's guess (PET-MAD or PET-OMat) where that lies near the starting structure, and from the starting structure too where the guess goes far. A few collinear magnetic orders are tried wherever a moment survives, and the relaxation keeps the starting symmetry unless such an order lowers it. All this is at 0 K, for perfectly ordered crystals, without zero-point energy, spin–orbit coupling, a Hubbard U or long-range dispersion forces. Here r²SCAN relaxes each crystal first and searches its magnetic orders. r²SCANh then relaxes it again on a coarser k-mesh, and its energy is corrected to the usual mesh by the change that r²SCAN shows between the two. That leaves an error of about 2 meV per atom in an insulator, and up to 20 in a metal. Where both functionals give a crystal no moments and a gap of over 0.15 eV, and r²SCAN shows that the coarser mesh displaces its structure, that is corrected in the same way.", "caveats": ["This is the form with its C ordered in Pnma. Other orderings have been reported."]}, "notes": ["r²SCANh began from r²SCAN's result, and ran on a coarser k-mesh. Its energy is corrected to the usual mesh by the change that r²SCAN shows between the two, which in a metal leaves it uncertain by 5 to 20 meV per atom."], "structure": {"cell": {"a": 10.95, "b": 3.083, "c": 4.967}, "sites": [["Nb", "4c", 0.0464, 0.25, 0.2456], ["Nb", "4c", 0.2031, 0.25, 0.7331], ["C", "4c", 0.3758, 0.25, 0.4891]], "relaxed_in": "r²SCANh", "starting_structure": "a calculated one from the Materials Project", "before_relaxation": {"space_group": "Pnma", "cell": {"a": 11.036, "b": 3.106, "c": 4.992}, "sites": [["Nb", "4c", 0.0463, 0.25, 0.2464], ["Nb", "4c", 0.203, 0.25, 0.7335], ["C", "4c", 0.3755, 0.25, 0.4896]]}}, "values": {"volume_Å3_per_atom": 13.97, "density_g_per_cm3": 7.84, "formation_energy_eV_per_atom": -0.645, "band_gap_eV": 0.0, "magnetic_order": "none"}, "notes_on_the_results": {"notes": ["Relaxed Nb₂C: space group Pnma, 12 atoms in the primitive cell, 13.97 Å³ per atom, 7.84 g/cm³", "Neighbours: Nb1 has 3 C (2 at 2.17 and 1 at 2.20 Å) and 12 Nb at 2.97 to 3.15 Å. Nb2 has 3 C (2 at 2.18 and 1 at 2.25 Å) and 12 Nb at 2.97 to 3.15 Å. C has 6 Nb at 2.17 to 2.25 Å [CNb₆ octahedron].", "Formation energy: −0.645 eV per atom, from bcc Nb (space group Im-3m) and graphite (space group P6_3/mmc).", "Magnetism: no moments. No lower state with moments came from a search in r²SCAN, or from a start with high spins in r²SCANh.", "r²SCAN had relaxed the crystal to 14.07 Å³ per atom.", "Band gap (r²SCANh): none, so it is a metal."]}, "run_times": {"this_calculation": ["r²SCAN single point, 7 runs (12 atoms): from 9 s (216 k-points, light settings) to 28 s (480 k-points) on 4 vCPUs, summing to 1.8 min.", "r²SCAN relaxation (12 atoms, 240 k-points, 5 steps): 8 s on 16 vCPUs (AMD EPYC).", "r²SCANh single point, 3 runs (12 atoms, 80 k-points): from 66 s to 1.9 min (spin-polarised) on 16 vCPUs, summing to 4.3 min.", "r²SCANh relaxation (12 atoms, 80 k-points, 5 steps): 3.3 min on 16 vCPUs (AMD EPYC).", "Together these used 2.2 vCPU-hours."]}}